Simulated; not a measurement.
{"material": "amorphous SiO₂/largely crystalline HfO₂ with an oxide layer of 75% In and 25% Ge", "family": "dipole layers between amorphous silica and largely crystalline hafnia", "design": {"dopant": "Ge", "codopant": "In", "share": 75}, "added_cations_1e14_per_cm2": {"Ge": 1.81, "In": 5.44}, "method": "Learned potentials made this structure. NEP89 quenched the two films, and PET-MAD relaxed them, and then, with every mass set to 25 u, melted the middle of the stack at 5000 K, held it at 3200 K for 4.5 ps, cooled it to 1400 K in 9 ps and then to 100 K, and relaxed it. r²SCAN at 500 eV (PAW, Γ point, dipole correction) then relaxed it for up to 12 steps, towards 0.12 eV/Å. Atoms tagged 0 stayed where the potentials put them, and those tagged 2 moved as one body. The undoped stacks' and crystalline oxides' values were calculated beforehand in the DFT code, with the same PAW files. A threshold shift is the vacuum step of a blank, which is the same stack with a layer of HfO₂, less this stack's.", "check_against_measurements": "This method missed its check: for six elements, differences between mean shifts were 0.32 V off, where 0.25 was allowed and predicting no change gives 0.44. That supports a large change's direction, and not its size. The other quantities are unchecked. No measured shift was compared for Ge. No measured shift was compared for In.", "limits": "There is no silicon channel, gate metal or fixed charge, and the layer was put at the interface by hand. The potentials have no explicit long-range electrostatics. PET-MAD's energies favour large dipoles more than r²SCAN's do, so it probably exaggerates differences between layers. The slab's free faces can set its gap. The melt's height is fixed by an assumed volume for each oxide, which the added thickness mostly repeats.", "note": "This is one small glass. Its step scatters from glass to glass by 0.6 to 1.2 V, depending on the layer, so only the mean of many is a prediction. A state's shares are as the DFT code divides it among the atoms, and another division would give other shares.", "zero_of_the_shifts": "The blank only adds HfO₂ to HfO₂, which should shift nothing, yet its vacuum step lies 0.26 ± 0.05 V from that of the stack with no layer, for an unknown cause. So the zero of these shifts is unsure by about that much, and those from the blank were mostly more negative than the measured ones. This layer's mean shift is negative from the blank and positive from the stack with no layer, so the calculation doesn't show which way it moves a threshold.", "threshold_shift_of_all_cells_V": {"mean": -0.143, "standard_error": 0.076, "cells": 127, "mean_from_the_stack_with_no_layer": 0.118}, "r2SCAN": {"vacuum_step_hafnia_less_silica_eV": -1.048, "slab_gap_eV": 3.005, "highest_filled_state_shares": {"Si": 0.02, "O": 0.96, "Hf": 0.0, "In": 0.02, "Ge": 0.0}, "lowest_empty_state_shares": {"Si": 0.05, "O": 0.55, "Hf": 0.02, "In": 0.34, "Ge": 0.05}, "threshold_shift_V": -0.2, "largest_force_left_eV_per_angstrom": 0.111, "dopants": {"Ge": {"effective_coordination_number": 3.9, "oxygen_bond_angstrom": 1.764, "share_of_its_oxygens_on_Si": 0.5, "share_of_its_oxygens_on_Hf": 0.0}, "In": {"effective_coordination_number": 4.68, "oxygen_bond_angstrom": 2.128, "share_of_its_oxygens_on_Si": 0.6, "share_of_its_oxygens_on_Hf": 0.4}}, "Si_O_Si_bridges": 38, "oxygens_on_one_Si": 21, "O_O_bonds": 0}, "structure_from_the_learned_potentials": {"cell_angstrom": [10.5, 10.5, 29.0], "elements": "Si O O O O O O Si O Si O O Si O Si Si O O O O O O O Si O Si Si Si O Si O O Si O Si O O O Si Si O O O O O O Si Si O O O O O O Si Si O O O O O Si Si O O O O Si O Si O Si Hf O O Hf O O Hf Hf Hf O O Hf O O Hf O O O O O O Hf Hf O O Hf O O O O O O O O Hf O O Hf O O Hf Hf O O Hf O O O O O O Hf O Hf O O O Hf O O O Hf Hf Hf Hf O O O O O Hf Hf O In O Ge Ge O In O O O O O In In In In O O O O O", "tags": "111010101010111010011001010101100011111010010110000111001101001101000001211112221112221121212212111211121112221221221211222121111212212121212222111111111111111111111", "positions_angstrom": [[9.976, 4.192, 14.152], [3.647, 0.584, 11.865], [6.503, 1.022, 14.836], [4.388, 4.452, 6.113], [3.88, 8.702, 10.744], [7.135, 4.186, 6.046], [4.98, 3.05, 11.303], [8.097, 5.47, 6.421], [9.183, 5.464, 13.526], [2.338, 1.19, 5.857], [6.459, 1.464, 9.85], [5.652, 2.505, 7.49], [5.358, 6.286, 9.026], [6.65, 6.342, 10.006], [1.272, 9.525, 16.715], [0.326, 8.301, 8.482], [8.043, 8.74, 11.348], [5.387, 7.601, 8.09], [7.51, 8.94, 7.024], [9.878, 0.412, 11.772], [0.83, 7.295, 14.005], [2.685, 3.723, 7.825], [7.8, 0.941, 7.614], [3.641, 2.089, 11.236], [9.202, 10.196, 5.468], [6.546, 2.694, 10.923], [0.176, 9.542, 5.8], [2.265, 7.274, 13.183], [9.549, 5.746, 5.72], [4.038, 9.515, 12.143], [9.018, 6.035, 10.516], [5.148, 8.707, 5.828], [6.307, 1.23, 8.262], [0.181, 9.492, 7.414], [2.874, 7.516, 10.287], [6.294, 7.204, 14.97], [9.454, 8.279, 9.276], [2.99, 6.094, 14.077], [7.879, 5.294, 9.573], [5.132, 10.328, 6.085], [0.994, 4.528, 14.709], [1.743, 5.409, 5.885], [5.978, 4.854, 8.326], [2.456, 2.893, 12.069], [0.517, 6.892, 7.692], [3.43, 1.917, 9.633], [5.445, 7.744, 16.284], [0.481, 6.482, 6.118], [0.49, 7.967, 5.332], [2.345, 2.781, 5.399], [3.814, 0.568, 5.539], [3.838, 6.336, 9.616], [2.234, 6.807, 11.62], [10.119, 2.978, 13.128], [2.765, 4.144, 6.255], [6.256, 7.944, 6.76], [7.522, 3.838, 10.271], [4.456, 1.951, 17.362], [8.501, 5.274, 7.996], [5.506, 9.493, 12.723], [6.557, 0.323, 5.422], [7.849, 10.387, 6.353], [9.322, 9.49, 12.13], [1.697, 8.227, 9.404], [1.267, 0.123, 5.227], [0.931, 2.485, 9.512], [5.297, 0.058, 7.71], [2.272, 2.344, 8.57], [1.971, 1.234, 7.44], [5.749, 4.013, 6.936], [7.004, 6.656, 6.141], [9.127, 7.637, 10.717], [10.113, 2.234, 23.337], [4.523, 1.312, 19.846], [5.063, 4.198, 18.924], [0.831, 5.663, 19.467], [1.937, 0.467, 20.124], [3.715, 3.983, 23.764], [2.272, 7.481, 22.242], [4.863, 5.731, 23.33], [3.346, 3.705, 18.016], [5.444, 9.347, 15.861], [4.894, 7.189, 19.852], [10.111, 5.733, 23.346], [6.113, 5.732, 21.745], [6.155, 0.481, 23.712], [0.672, 2.29, 19.66], [2.545, 5.766, 18.181], [8.963, 7.484, 23.773], [7.156, 0.483, 19.99], [8.966, 0.49, 23.772], [4.353, 2.292, 14.103], [8.964, 3.982, 23.768], [4.862, 9.228, 23.336], [0.596, 9.231, 19.681], [0.862, 9.226, 21.761], [7.555, 2.313, 18.067], [9.146, 3.881, 17.609], [0.268, 5.239, 17.37], [0.906, 3.985, 23.71], [7.864, 5.42, 18.027], [9.053, 3.925, 15.555], [2.07, 2.19, 18.217], [3.39, 9.23, 21.948], [7.463, 7.435, 20.086], [3.938, 7.215, 16.594], [3.454, 7.618, 18.612], [8.642, 2.234, 21.948], [0.906, 0.483, 23.711], [7.528, 7.483, 22.239], [2.988, 8.754, 13.198], [3.714, 7.481, 23.763], [10.113, 9.232, 23.348], [6.37, 5.725, 19.527], [8.641, 9.235, 21.961], [3.387, 5.732, 21.947], [8.715, 0.631, 18.431], [0.869, 2.232, 21.755], [3.131, 4.298, 16.133], [9.898, 0.492, 20.011], [0.861, 5.736, 21.759], [3.393, 2.23, 21.954], [6.156, 3.988, 23.711], [6.13, 2.384, 19.555], [3.715, 0.479, 23.767], [6.293, 9.038, 19.548], [2.087, 3.975, 20.013], [10.159, 7.428, 19.206], [2.009, 7.464, 20.126], [7.529, 0.484, 22.244], [2.132, 9.21, 18.336], [8.64, 5.734, 21.958], [6.154, 7.478, 23.707], [1.833, 5.94, 16.092], [7.526, 3.984, 22.239], [3.303, 0.543, 18.544], [4.861, 2.231, 23.343], [10.039, 4.063, 19.562], [6.115, 2.238, 21.76], [10.06, 2.092, 17.898], [0.905, 7.484, 23.72], [6.116, 9.227, 21.754], [2.277, 3.981, 22.238], [2.278, 0.48, 22.24], [9.002, 7.387, 15.769], [4.46, 0.767, 15.646], [8.869, 9.198, 13.743], [6.177, 2.506, 13.916], [10.157, 8.329, 14.832], [1.288, 7.855, 16.501], [8.573, 7.433, 17.837], [7.786, 9.371, 18.132], [7.075, 2.24, 12.397], [4.615, 9.414, 18.54], [6.27, 7.39, 17.658], [6.267, 4.124, 14.492], [7.634, 5.63, 14.808], [0.409, 2.194, 11.456], [6.79, 9.404, 14.224], [2.959, 3.912, 13.968], [2.61, 0.026, 16.442], [10.449, 9.888, 17.746], [0.416, 9.819, 15.286], [10.304, 8.206, 11.742], [7.228, 4.005, 20.214]]}, "structure_after_r2SCAN": {"cell_angstrom": [10.5, 10.5, 29.0], "elements": "Si O O O O O O Si O Si O O Si O Si Si O O O O O O O Si O Si Si Si O Si O O Si O Si O O O Si Si O O O O O O Si Si O O O O O O Si Si O O O O O Si Si O O O O Si O Si O Si Hf O O Hf O O Hf Hf Hf O O Hf O O Hf O O O O O O Hf Hf O O Hf O O O O O O O O Hf O O Hf O O Hf Hf O O Hf O O O O O O Hf O Hf O O O Hf O O O Hf Hf Hf Hf O O O O O Hf Hf O In O Ge Ge O In O O O O O In In In In O O O O O", "tags": "111010101010111010011001010101100011111010010110000111001101001101000001211112221112221121212212111211121112221221221211222121111212212121212222111111111111111111111", "positions_angstrom": [[10.576, 4.131, 14.175], [3.875, 0.58, 11.746], [7.112, 0.961, 14.545], [4.388, 4.452, 6.113], [4.034, 8.708, 10.593], [7.135, 4.186, 6.046], [5.186, 3.066, 11.208], [8.097, 5.47, 6.421], [9.785, 5.34, 13.445], [2.338, 1.19, 5.857], [6.54, 1.414, 9.832], [5.652, 2.505, 7.49], [5.386, 6.273, 9.006], [6.679, 6.345, 9.995], [2.057, 9.509, 16.564], [0.326, 8.301, 8.482], [8.338, 8.749, 11.594], [5.387, 7.601, 8.09], [7.51, 8.94, 7.024], [10.352, 0.301, 11.691], [1.263, 7.271, 13.892], [2.685, 3.723, 7.825], [7.8, 0.941, 7.614], [3.86, 2.087, 11.144], [9.202, 10.196, 5.468], [6.729, 2.694, 10.82], [0.176, 9.542, 5.8], [2.676, 7.247, 13.09], [9.549, 5.746, 5.72], [4.306, 9.521, 11.985], [9.054, 6.042, 10.536], [5.148, 8.707, 5.828], [6.307, 1.23, 8.262], [0.181, 9.492, 7.414], [2.967, 7.544, 10.189], [6.968, 7.192, 14.738], [9.462, 8.291, 9.306], [3.502, 6.097, 13.92], [7.929, 5.328, 9.558], [5.132, 10.328, 6.085], [1.612, 4.48, 14.658], [1.743, 5.409, 5.885], [5.978, 4.854, 8.326], [2.75, 2.898, 12.042], [0.517, 6.892, 7.692], [3.507, 1.94, 9.566], [6.175, 7.741, 16.087], [0.481, 6.482, 6.118], [0.49, 7.967, 5.332], [2.345, 2.781, 5.399], [3.814, 0.568, 5.539], [3.852, 6.308, 9.518], [2.468, 6.808, 11.549], [10.564, 2.781, 13.313], [2.765, 4.144, 6.255], [6.256, 7.944, 6.76], [7.64, 3.833, 10.122], [5.227, 1.942, 17.094], [8.501, 5.274, 7.996], [5.788, 9.544, 12.532], [6.557, 0.323, 5.422], [7.849, 10.387, 6.353], [9.806, 9.423, 12.167], [1.738, 8.242, 9.36], [1.267, 0.123, 5.227], [0.986, 2.5, 9.548], [5.297, 0.058, 7.71], [2.272, 2.344, 8.57], [1.971, 1.234, 7.44], [5.749, 4.013, 6.936], [7.004, 6.656, 6.141], [9.274, 7.616, 10.764], [11.058, 2.244, 23.195], [5.408, 1.351, 19.614], [5.959, 4.18, 18.76], [1.74, 5.666, 19.37], [2.865, 0.455, 19.965], [4.661, 3.993, 23.622], [3.218, 7.492, 22.1], [5.809, 5.741, 23.188], [4.232, 3.685, 17.83], [6.141, 9.327, 15.639], [5.774, 7.226, 19.746], [11.057, 5.743, 23.204], [7.058, 5.742, 21.603], [7.1, 0.491, 23.57], [1.569, 2.289, 19.534], [3.402, 5.767, 18.048], [9.909, 7.494, 23.631], [8.065, 0.496, 19.88], [9.912, 0.5, 23.63], [4.939, 2.322, 13.937], [9.91, 3.992, 23.626], [5.807, 9.239, 23.194], [1.514, 9.231, 19.555], [1.808, 9.237, 21.619], [8.415, 2.3, 17.961], [9.937, 3.886, 17.631], [1.066, 5.258, 17.326], [1.852, 3.995, 23.568], [8.682, 5.468, 17.959], [9.711, 3.989, 15.609], [2.926, 2.206, 18.073], [4.336, 9.24, 21.806], [8.334, 7.458, 19.919], [4.662, 7.229, 16.405], [4.354, 7.616, 18.454], [9.588, 2.244, 21.806], [1.852, 0.493, 23.568], [8.474, 7.494, 22.097], [3.347, 8.741, 13.086], [4.66, 7.491, 23.621], [11.059, 9.243, 23.206], [7.202, 5.722, 19.415], [9.587, 9.246, 21.819], [4.332, 5.742, 21.805], [9.6, 0.618, 18.324], [1.815, 2.242, 21.613], [3.868, 4.308, 15.976], [10.801, 0.486, 19.9], [1.806, 5.746, 21.617], [4.339, 2.24, 21.812], [7.101, 3.998, 23.569], [7.042, 2.396, 19.463], [4.661, 0.49, 23.625], [7.138, 9.066, 19.429], [3.014, 3.979, 19.877], [11.052, 7.437, 19.139], [2.939, 7.487, 19.985], [8.475, 0.494, 22.102], [2.995, 9.183, 18.14], [9.586, 5.745, 21.816], [7.1, 7.488, 23.564], [2.561, 5.925, 16.013], [8.472, 3.995, 22.097], [4.17, 0.545, 18.344], [5.807, 2.242, 23.201], [10.947, 4.064, 19.512], [7.061, 2.248, 21.618], [10.916, 2.113, 17.814], [1.851, 7.494, 23.578], [7.061, 9.238, 21.612], [3.223, 3.991, 22.096], [3.224, 0.49, 22.098], [9.673, 7.351, 15.749], [5.135, 0.722, 15.396], [9.467, 9.224, 13.785], [6.757, 2.526, 13.802], [10.77, 8.354, 14.832], [2.009, 7.848, 16.333], [9.417, 7.446, 17.813], [8.606, 9.38, 18.002], [7.45, 2.288, 12.198], [5.476, 9.426, 18.396], [7.0, 7.366, 17.452], [6.957, 4.09, 14.46], [8.306, 5.617, 14.798], [0.7, 2.181, 11.524], [7.28, 9.299, 13.837], [3.509, 3.886, 13.859], [3.348, 0.035, 16.252], [11.288, 9.882, 17.649], [1.113, 9.825, 15.19], [10.599, 8.083, 11.627], [8.151, 4.025, 20.07]]}, "run_times": ["melt and quench of 2 cells with the learned potential PET-MAD, 64 runs (165 atoms): 2,403 to 6,592 s each on 4 vCPUs (AMD EPYC, Intel Xeon).", "r²SCAN relaxation, 128 runs (165 atoms): 144 to 1,420 s each on 16 vCPUs (AMD EPYC, Intel Xeon).", "HSE06 single point, 4 runs (165 atoms): 436 to 690 s each on 16 vCPUs (AMD EPYC, Intel Xeon)."]}